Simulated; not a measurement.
{"formula": "Nb2RhTe6", "space_group": "C2/m", "property": "optical response and colour of a metal", "method": {"name": "r²SCAN+rVV10", "program": "dft", "known_error": "In our tests on 21 metals, its reflectance near 633 nm missed the measured one by 4 percentage points in the median, but by 19 to 28 in copper, TiN and AuAl₂, and in an earlier test by 38 in VN."}, "notes": ["The spectrum is that of independent particles, without local fields or spin–orbit coupling. The free electrons' damping isn't calculated, but taken as 0.1 eV. The transitions between bands are smeared by 0.1 eV, and their lifetimes, which would smooth peaks and dips, are left out.", "A reflectance is a flat surface's at normal incidence, and the colour is that of its mirror reflection in daylight. They and ε are means over polarisations. The film is free-standing and has that mean ε, and the sunlight is AM1.5G. The sphere is far smaller than the wavelength, and a value for a range is a mean over photon energy. The dip is the lowest clear local minimum from 390 to 750 nm, and its place is only rough.", "Local fields would change ε most for light polarised perpendicular to its layers.", "The lowest plasmon is taken as the first energy at which ε₁ rises through zero with an ε₂ under 2, or under 5 if that zero is sharp. The strongest peak of energy loss can lie far higher. Over 8 eV ε₁ often grazes zero, so the plasmon can be many eV wide, and another zero could have counted. Its energy hasn't been tested against measurement."], "values": {"unscreened_plasma_energy_of_free_electrons_eV": 2.78, "least_unscreened_plasma_energy_over_polarisations_eV": 1.62, "polarisation_of_plasmon_and_onset": "in the direction in which the crystal conducts best", "lowest_plasmon_eV": 18.46, "interband_onset_eV": null, "reflectance_percent": {"450 nm": 41, "550 nm": 39, "633 nm": 40, "650 nm": 41}, "permittivity_at_633_nm": {"ε1": 5.4, "ε2": 11}, "dip_in_reflectance": {"wavelength_nm": 580, "reflectance_percent": 38}, "interband_ε2": {"0.5 eV": 49, "0.75 eV": 31, "1 eV": 21, "1.25 eV": 16, "1.5 eV": 12, "2 eV": 11, "3 eV": 12, "5 eV": 8.7}, "colour_CIELAB": {"L*": 69, "a*": 1, "b*": -2, "C*": 2}, "sunlight_absorbed_by_an_opaque_piece_percent": 54, "daylight_through_a_10_nm_film_percent": 37, "width_of_hyperbolic_range_eV": 0.0, "absorption_of_a_small_sphere_in_water_um2_per_um3": {"400 to 700 nm": 13, "700 to 1350 nm": 7.8}, "mean_interband_ε2_from_800_to_2500_nm": 24}, "structure": {"cell": {"a": 14.961, "b": 3.611, "c": 9.092, "beta": 104.17}, "sites": [["Rh", "2a", 0, 0, 0], ["Nb", "4i", 0.3166, 0, 0.6226], ["Te", "4i", 0.1275, 0, 0.5701], ["Te", "4i", 0.1798, 0, 0.1311], ["Te", "4i", 0.4943, 0, 0.2079]], "relaxed_in": "r²SCAN+rVV10", "starting_structure": "a calculated one from the Alexandria database"}, "ground_state": {"method": "r²SCAN+rVV10", "program": "dft", "energy_above_hull_meV_per_atom": 66, "magnetic_order": "none"}, "notes_on_the_results": {"notes": ["The free electrons' plasma energy is 2.78 eV (3.9 along b, 2.3 perpendicular to the ab plane and 1.6 along a). The plasmon is given for light polarised in the direction in which the crystal conducts best. That polarisation's ε₁ first rises through zero at 1.92 eV, but with an ε₂ of 11 that is too damped to count as a plasmon. The lowest zero that is sharp, or has little loss, is the plasmon at 18.46 eV.", "For light polarised in the direction in which the crystal conducts best, the ε₂ of the transitions between bands is already over 1 at 0.3 eV, the lowest energy that is looked at, so no onset is given. A clear window, in which it stays under 1 just above the plasmon, is looked for only where the plasmon lies under 5 eV.", "At 633 nm, depending on the polarisation, the reflectance runs from 34 to 44%, a contrast of 9 points by the unrounded values.", "The absorption of a small sphere of it in water has no strong, clear peak between 0.5 and 5 eV, but rises to 63 μm² per μm³ by 5 eV. The sphere's plasmon needs ε₁ near −3.5 and a small ε₂.", "From 5.75 eV to 7.92 eV, ε₁ is negative for one polarisation and positive for another, and that is the widest of several such stretches. But to count as hyperbolic it has to be larger in size than ε₂ in both, and no such range is 0.05 eV wide. Within that stretch it comes nearest at 6.25 eV, where ε is −1.3 + 4.5i along b and 1.4 + 5.1i at 29° from c."]}, "run_times": {"this_property": ["r²SCAN+rVV10 single point with independent-particle optics (9 atoms, 288 k-points, 144-point k-mesh for the optics, 152 bands, k·p interpolation between the k-points): 59 s on 16 vCPUs (AMD EPYC)."]}}